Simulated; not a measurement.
{"film": "amorphous Ga–Zn oxide (Ga:Zn = 2:1)", "defect": "an oxygen vacancy", "method": "Plane-wave PAW DFT in VASP 6.6.1, with the potentials In_d, Ga_d_GW, Zn, O and H, at 450 eV, in a periodic amorphous cell of about 72 metal atoms, made self-consistent at the one k-point (¼, ¼, ¼). Each run begins with a rough one in PBEsol, which in a charged cell gives a BRMIX warning, as it starts from neutral atoms. Every run is a single point at a structure that r²SCAN relaxed in our DFT code, in a cell that a learned potential had quenched. A defect's structure is a minimum from a search about one site. It needn't be the lowest there, nor its charge the stable one. The cell has one defect for about 100 O, and a uniform background cancels any charge. Its O are matched to the perfect film's by the least movement, which also names any vacant site, and a distance from the defect is from the nearest of that site and its H. The O K edge is the absorption of X-rays by one O's 1s electron, in the dipole approximation, as the mean of three polarisations. The cell is made self-consistent, without spin, with a whole 1s electron or half of one taken from that O and from the cell, in the meta-GGA r²SCAN or LAK. With that density held, the empty levels are found at four special k-points. A line's energy is its level, plus the cost in total energy of the whole hole in the same functional, plus one constant for each method, which puts crystalline ZnO's highest peak at 537.6 eV, the median of seven published spectra, which span 1.1 eV. Lines are Gaussians, 1 eV wide at half height, and there are no vibrations or excitations of a second electron. Everything is for 528 to 548 eV. The edge is where the cross-section first reaches 0.25 Mb, the mean energy is weighted by it, and a peak is a maximum that stands out by 3% of the highest. An initial-state shift is the depth of r²SCAN's 1s level with no hole, less the mean in the perfect cell. For that, the levels of the half of the atoms that lie furthest from the defect are aligned with the perfect cell's. The O is the hydroxyl's, or at a vacancy the one within 4 Å whose level the vacancy changes most, up or down. It's compared with the O at the same site of the perfect film. A film's spectrum would be the mean over all its O. In, Ga and Zn count as bonded to O within 2.65, 2.35 and 2.5 Å, and to H within 2.45, 2.2 and 2.25, and H to O within 1.3.", "film's_making": "The film is modelled by 8 cubic, periodic and stoichiometric cells of 168 atoms, with no surface and no hydrogen of their own. A learned potential cooled each from a melt, at 10 K/ps from 1,900 to 700 K, at no pressure. r²SCAN relaxed the cells to zero pressure, though a cube keeps a shear stress of about 1 GPa, and aged them: it put a vacancy (neutral, and +2) or a proton at each O, or a hydride beside each metal atom, relaxed, undid that and relaxed again, and kept any form that was over 0.04 eV lower with no O–O or metal–metal bond. A wider search can still find lower ones. A sputtered or ALD film isn't made so, and its structure may differ.", "known_errors": "At three sites in r²SCAN with a whole hole, a 3×3×3 mesh in place of the four k-points changed the cross-section by 1% on average, and moved the edge and peaks by at most 0.1 eV, though a faint peak can come or go. No larger cell was tried, and no second code has repeated a spectrum.", "lab_check": "Six measured peaks of crystalline β-Ga₂O₃, In₂O₃ and Mg(OH)₂ were compared with our nearest ones. On the scale that we had fixed beforehand, from the highest peaks of ZnO and MgO, r²SCAN's with a whole hole were 1.0 eV off on average, or 30% of the peaks' spacing, which misses our bar of 15%. That matched different peaks of MgO, so after seeing the spectra we set the scale here on ZnO alone. On it the miss is 0.5 eV (15%) with a whole hole in either functional, which is no fresh test. Half a hole does as well on the oxides, but gives no separate first peak in the hydroxide. The heights weren't checked, and we found no measured spectrum of a film like these or of a defect.", "series": "O K edges: oxygen vacancies in amorphous Ga–Zn oxide (Ga:Zn = 2:1)", "cell": {"name": "cell 7, site 140", "atoms_with_no_defect": "Ga48 Zn24 O96", "side_Å": 12.9, "film's_density_g/cm³": 5.08}, "charge": "0", "metals_about_the_vacant_site_in_the_perfect_film": "Ga3", "atoms_within_4_Å_of_the_defect_or_described_below,_by_their_numbers_in_this_cell,_xyz_in_Å": "the vacant site: 0.00 0.00 0.00; Ga 45: 0.71 0.72 -0.94; Ga 14: -1.43 -0.56 -0.07; O 147: -0.57 -0.97 2.30; O 101: 2.54 0.46 -0.23; Ga 18: 1.21 -0.65 2.45; O 141: -1.54 -2.40 -0.05; O 99: 0.66 2.59 -1.17; O 105: -2.63 0.18 1.29; O 78: 1.20 0.12 -2.73; O 76: -2.50 -0.50 -1.84; O 94: 1.51 1.18 2.50; O 137: 2.20 -1.81 1.43; Ga 17: 3.17 -1.31 -0.01; Ga 40: -1.79 0.25 3.12; Ga 25: 1.50 -1.71 -2.94; Zn 62: 0.15 2.63 2.81; Ga 32: -2.31 1.00 -2.94; O 72: -2.59 2.43 -1.76; O 127: 2.93 -2.07 -1.72", "about_this_form": ["The film doesn't go back once this defect is undone, so its changes include a lasting rearrangement."], "O": "atom 76", "is": "the most changed O within 4 Å", "neighbours_(and_how_many_O_each_metal_has)": "Ga at 1.87 Å (4 O), Ga at 1.87 Å (4 O), Ga at 2.07 Å (3 O)", "from_the_defect_Å": 3.14, "in_the_perfect_film": "Ga at 1.90 Å (4 O), Ga at 1.91 Å (4 O), Ga at 1.92 Å (4 O)", "moved_from_there_Å": 0.04, "initial-state_shift_in_r²SCAN_eV": 0.14, "of_which_the_change_from_the_perfect_film_eV": -0.56, "absorption_in_the_perfect_film": {"cross-section_in_Mb_at_every_0.5_eV_from_528_eV": {"r²SCAN, whole hole": "0.00 0.00 0.00 0.00 0.00 0.00 0.00 0.00 0.01 0.05 0.18 0.49 1.09 1.64 1.58 1.21 1.04 1.00 0.94 0.84 0.76 0.74 0.68 0.57 0.44 0.37 0.34 0.34 0.36 0.37 0.38 0.38 0.35 0.33 0.31 0.30 0.31 0.32 0.31 0.30 0.30", "r²SCAN, half a hole": "0.00 0.00 0.00 0.00 0.00 0.00 0.00 0.01 0.03 0.08 0.16 0.32 0.61 1.03 1.38 1.43 1.28 1.27 1.29 1.22 1.15 1.02 0.92 0.78 0.64 0.53 0.48 0.49 0.49 0.49 0.49 0.46 0.43 0.39 0.36 0.37 0.39 0.36 0.34 0.33 0.34", "LAK, whole hole": "0.00 0.00 0.00 0.00 0.00 0.00 0.00 0.00 0.01 0.06 0.21 0.57 1.16 1.63 1.51 1.17 1.01 0.95 0.90 0.81 0.74 0.71 0.63 0.51 0.40 0.34 0.32 0.33 0.36 0.37 0.37 0.37 0.35 0.34 0.32 0.30 0.31 0.32 0.30 0.28 0.29"}, "peaks_in_eV_(and_Mb)": {"r²SCAN, whole hole": "534.7 (1.69)", "r²SCAN, half a hole": "535.3 (1.45), 536.8 (1.30)", "LAK, whole hole": "534.6 (1.65), 542.6 (0.37)"}, "edge_eV": {"r²SCAN, whole hole": 533.16, "r²SCAN, half a hole": 533.33, "LAK, whole hole": 533.08}, "mean_energy_eV": {"r²SCAN, whole hole": 538.43, "r²SCAN, half a hole": 538.9, "LAK, whole hole": 538.38}}, "absorption_with_the_defect": {"cross-section_in_Mb_at_every_0.5_eV_from_528_eV": {"r²SCAN, whole hole": "0.00 0.00 0.00 0.00 0.00 0.00 0.01 0.04 0.13 0.27 0.52 0.95 1.29 1.20 1.06 1.06 0.97 0.86 0.80 0.73 0.67 0.63 0.60 0.53 0.46 0.46 0.46 0.42 0.41 0.40 0.39 0.37 0.36 0.34 0.33 0.34 0.32 0.30 0.32 0.32 0.31", "r²SCAN, half a hole": "0.00 0.00 0.00 0.00 0.00 0.00 0.02 0.06 0.13 0.23 0.41 0.68 0.95 1.09 1.19 1.21 1.20 1.15 1.07 0.96 0.91 0.90 0.81 0.69 0.64 0.61 0.58 0.55 0.54 0.51 0.49 0.46 0.41 0.39 0.41 0.39 0.36 0.36 0.36 0.34 0.35", "LAK, whole hole": "0.00 0.00 0.00 0.00 0.00 0.00 0.01 0.05 0.15 0.29 0.54 0.99 1.29 1.17 1.05 1.02 0.90 0.81 0.78 0.71 0.64 0.61 0.58 0.50 0.43 0.44 0.43 0.39 0.39 0.39 0.38 0.37 0.37 0.34 0.33 0.33 0.32 0.30 0.32 0.31 0.30"}, "peaks_in_eV_(and_Mb)": {"r²SCAN, whole hole": "534.1 (1.31)", "r²SCAN, half a hole": "535.3 (1.21)", "LAK, whole hole": "534.0 (1.29)"}, "edge_eV": {"r²SCAN, whole hole": 532.43, "r²SCAN, half a hole": 532.57, "LAK, whole hole": 532.37}, "mean_energy_eV": {"r²SCAN, whole hole": 538.37, "r²SCAN, half a hole": 538.75, "LAK, whole hole": 538.33}}, "change_from_the_perfect_film_eV": {"edge": {"r²SCAN, whole hole": -0.73, "r²SCAN, half a hole": -0.76, "LAK, whole hole": -0.72}, "mean energy": {"r²SCAN, whole hole": -0.05, "r²SCAN, half a hole": -0.15, "LAK, whole hole": -0.04}}, "run_times": ["r²SCAN ground state, with core levels and field gradients, in VASP, 2 runs (167 to 168 atoms): 568 to 604 s each on 16 vCPUs (AMD EPYC).", "r²SCAN single point with a core hole, and its absorption at that density, in VASP, 2 runs (167 to 168 atoms): 1,705 to 2,849 s each on 16 vCPUs (AMD EPYC, Intel Xeon).", "r²SCAN single point with half a core hole, and its absorption at that density, in VASP, 2 runs (167 to 168 atoms): 1,664 to 2,651 s each on 16 vCPUs (AMD EPYC).", "LAK single point with a core hole, and its absorption at that density, in VASP, 2 runs (167 to 168 atoms): 1,448 to 1,723 s each on 16 vCPUs (AMD EPYC).", "LAK ground state, with core levels and field gradients, in VASP, 2 runs (167 to 168 atoms): 657 to 659 s each on 16 vCPUs (AMD EPYC, Intel Xeon)."]}